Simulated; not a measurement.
{"formula": "PbNpBr6", "space_group": "C2/m", "property": "relaxed structure and formation energy", "method": {"name": "r²SCAN+rVV10", "program": "dft", "known_error": "On compounds of Pa to Cm in our tests, with or without rVV10, it missed over 50 measured formation enthalpies by 0.07 to 0.08 eV per atom and 147 volumes by 2.2% on average."}, "notes": ["A learned potential took the relaxation's first steps, and DFT finished it. No distortion of lower symmetry was looked for, except any that an order of spins or orbitals brings, so the crystal may be unstable against one.", "The values with spin–orbit coupling rest on a further run, with no atom moved and the spins started along c. All the others leave it out. With Pa to Cm we haven't tested the coupling's effect on the formation energy against measurement, and it can differ much between functionals and between programs.", "The hull is built from a list of measured and predicted phases of these elements, in the same method. Most of those were relaxed by a learned potential and then loosely by DFT, which in a few left the potential's cell as it was.", "In our tests the cohesive energies of Th to Cm missed by up to 1 eV per atom.", "Without spin–orbit coupling, which lowers free atoms of Tl, Pb, Bi and Po, the cohesive energy is too high.", "A label such as Br1 counts that element's sites, in the structure's order.", "The formation energy is relative to fcc Pb, α-Np and solid Br₂.", "Our list of phases has no other structure of this formula, so none was compared.", "A partly filled 5f shell has several states in r²SCAN, and a calculation can end in one that is up to 0.1 eV per atom above the lowest, with another gap and another ranking of the magnetic orders.", "The moments on neptunium are the spins alone, without the orbital moment, which opposes the spin and is usually as large or larger. The real moments on neptunium, and their order, may be quite different, or they may vanish.", "Neptunium has no stable isotope, so this crystal is radioactive.", "r²SCAN+rVV10 can choose the wrong magnetic order, or give one to a crystal that really has none."], "caution": "Some of these results are doubtful; see the notes after them.", "values": {"formation_energy_eV_per_atom": -1.389, "energy_above_hull_meV_per_atom": 6, "cohesive_energy_eV_per_atom": 3.5, "band_gap_eV": 1.27, "gap_is_direct": false, "least_direct_gap_eV": 1.38, "density_g_per_cm3": 5.41, "volume_Å3_per_atom": 35.47, "magnetic_order": "ferromagnetic", "kind_of_order_is_decided_in_this_method": false, "net_moment_μB_per_formula_unit": 3.0, "formation_energy_with_spin_orbit_eV_per_atom": -1.349, "band_gap_with_spin_orbit_eV": 1.23, "dimensions_of_bonding": 2, "is_polar": false, "nearest_neighbours_Å": {"Np–Br": 2.75, "Pb–Br": 3.0}, "neighbours": {"Pb": "6 Br (2 at 3.00 and 4 at 3.01 Å) [PbBr₆ octahedron, angles 80 to 100°]", "Np": "6 Br (2 at 2.75 and 4 at 2.77 Å) [NpBr₆ octahedron]", "Br1": "1 Np at 2.75 Å and 1 Pb at 3.00 Å", "Br2": "1 Np at 2.77 Å and 1 Pb at 3.01 Å"}, "lowest_mixture_of_other_formulas": [{"formula": "NpBr4", "space_group": "I4_1/a", "share_of_atoms": 0.625, "formation_energy_eV_per_atom": -1.599, "structure_is_by_analogy": true}, {"formula": "PbBr2", "space_group": "Pnma", "share_of_atoms": 0.375, "formation_energy_eV_per_atom": -1.055, "structure_is_from": "the Materials Project"}], "energy_above_that_mixture_meV_per_atom": 6}, "structure": {"cell": {"a": 7.202, "b": 11.57, "c": 7.105, "beta": 106.58}, "sites": [["Pb", "2a", 0, 0, 0], ["Np", "2d", 0, 0.5, 0.5], ["Br", "4i", 0.243, 0, 0.7209], ["Br", "8j", 0.2197, 0.3322, 0.7424]], "relaxed_in": "r²SCAN+rVV10", "before_relaxation": {"source": "a calculated one from the Alexandria database", "space_group": "C2/m", "cell": {"a": 7.271, "b": 12.768, "c": 7.252, "beta": 106.44}, "sites": [["Pb", "2a", 0, 0, 0], ["Np", "2d", 0, 0.5, 0.5], ["Br", "4i", 0.2545, 0, 0.7294], ["Br", "8j", 0.2256, 0.3479, 0.7346]]}}, "notes_on_the_results": {"notes": ["A run with spin–orbit coupling can settle in several states, so it was started both afresh and from the saved density of a run without the coupling. The start from the density gives the values with the coupling, since it ended 153 meV per Np atom below the fresh start, which had a gap of 1.03 eV. These starts can't rule out a still lower state. Each run that read the density was on the DFT code, and its time includes a repeat of the run that saved it.", "Through its 6 Br, Pb shares edges with 2 Np, and corners with 2 Np. Through its 6 Br, Np shares edges with 2 Pb, and corners with 2 Pb.", "The strongest bonds, judged by their lengths, form layers, and the shortest contact between those is Br–Br at 3.85 Å.", "The magnetic order is undecided, since the orders that were compared may have ended in different structures or states.", "The band gap is indirect, from the zone-boundary point k = (0, 0, 0.5) to a point near k = (0.46, 0, −0.54). Both edges of the gap belong to the majority spin. The least direct gap within one spin lies at a point near k = (0.28, 0.26, 0.3). r²SCAN puts the filled 5f levels of neptunium too high and the empty ones too low, so the real gap may be much wider than r²SCAN's, as it was by 1.5 to 2 eV in our tests of three dioxides. Here k is in the reciprocal axes of the conventional cell."]}, "run_times": {"relaxation_and_ground_state": ["The learned potential PET-OMat, first guess at the structure, which DFT may not use (8 atoms): 10 s on 4 vCPUs (AMD EPYC).", "r²SCAN+rVV10 single point, 9 runs: from 38 s (8 atoms, 30 k-points, spin-polarised, light settings) to 88 s (8 atoms, 30 k-points, spin-polarised) on 4 vCPUs, summing to 8.6 min.", "r²SCAN+rVV10 single point, 10 runs (spin-polarised): from 25 s (16 atoms, 18 k-points, light settings) to 7.2 min (16 atoms, 80 k-points) on 16 vCPUs (Intel Xeon), summing to 18 min.", "r²SCAN+rVV10 relaxation, 5 runs (spin-polarised): from 89 s (8 atoms, 30 k-points, 10 steps) to 5.2 min (16 atoms, 80 k-points, 6 steps) on 16 vCPUs, summing to 16 min.", "r²SCAN+rVV10 relaxation (16 atoms, 80 k-points, spin-polarised, 7 steps): 18 min on 32 vCPUs (AMD EPYC).", "r²SCAN+rVV10 single point with band energies, 2 runs (8 atoms, 160 k-points, spin-polarised): 75 s (bands at 59 k-points) and 78 s (bands at 81 k-points) on 16 vCPUs (Intel Xeon).", "r²SCAN+rVV10 single point with band energies (8 atoms, 3×3×3 k-mesh, bands at 18 k-points, spin-polarised): 64 s on 4 vCPUs (AMD EPYC).", "r²SCAN+rVV10+SOC single point with band energies, 2 runs (8 atoms, 3×3×3 k-mesh): 1.8 min (bands at 18 k-points) and 3.9 min (with a search for the band edges over many further k-points) on 16 vCPUs (Intel Xeon).", "r²SCAN+rVV10+SOC single point with band energies (8 atoms, 3×3×3 k-mesh, bands at 18 k-points): 3.8 min on 4 vCPUs (Intel Xeon).", "Together these used 21 vCPU-hours."]}}